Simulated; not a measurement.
{"material": "amorphous SiO₂/largely crystalline HfO₂ with an oxide layer of 50% Al and 50% Zr", "family": "dipole layers between amorphous silica and largely crystalline hafnia", "design": {"dopant": "Al", "codopant": "Zr", "share": 50}, "added_cations_1e14_per_cm2": {"Al": 3.63, "Zr": 3.63}, "method": "Learned potentials made this structure. NEP89 quenched the two films, and PET-MAD relaxed them, and then, with every mass set to 25 u, melted the middle of the stack at 5000 K, held it at 3200 K for 4.5 ps, cooled it to 1400 K in 9 ps and then to 100 K, and relaxed it. r²SCAN at 500 eV (PAW, Γ point, dipole correction) then relaxed it for up to 12 steps, towards 0.12 eV/Å. Atoms tagged 0 stayed where the potentials put them, and those tagged 2 moved as one body. The undoped stacks' and crystalline oxides' values were calculated beforehand in the DFT code, with the same PAW files. A threshold shift is the vacuum step of a blank, which is the same stack with a layer of HfO₂, less this stack's.", "check_against_measurements": "This method missed its check: for six elements, differences between mean shifts were 0.32 V off, where 0.25 was allowed and predicting no change gives 0.44. That supports a large change's direction, and not its size. The other quantities are unchecked. Measured with Al alone, in other stacks: +40 mV for each 10¹⁴/cm² (Suarez-Segovia et al., IEEE Electron Device Letters), and +0.12 V for 0.56 nm of its oxide (Zheng et al., IEEE Transactions on Electron Devices, 2022). No measured shift was compared for Zr.", "limits": "There is no silicon channel, gate metal or fixed charge, and the layer was put at the interface by hand. The potentials have no explicit long-range electrostatics. PET-MAD's energies favour large dipoles more than r²SCAN's do, so it probably exaggerates differences between layers. The slab's free faces can set its gap. The melt's height is fixed by an assumed volume for each oxide, which the added thickness mostly repeats.", "note": "This is one small glass. Its step scatters from glass to glass by 0.6 to 1.2 V, depending on the layer, so only the mean of many is a prediction. A state's shares are as the DFT code divides it among the atoms, and another division would give other shares.", "zero_of_the_shifts": "The blank only adds HfO₂ to HfO₂, which should shift nothing, yet its vacuum step lies 0.26 ± 0.05 V from that of the stack with no layer, for an unknown cause. So the zero of these shifts is unsure by about that much, and those from the blank were mostly more negative than the measured ones.", "threshold_shift_of_all_cells_V": {"mean": 0.092, "standard_error": 0.076, "cells": 128, "mean_from_the_stack_with_no_layer": 0.357}, "r2SCAN": {"vacuum_step_hafnia_less_silica_eV": -0.553, "slab_gap_eV": 3.86, "highest_filled_state_shares": {"O": 0.95, "Si": 0.0, "Hf": 0.05, "Zr": 0.0, "Al": 0.0}, "lowest_empty_state_shares": {"O": 0.33, "Si": 0.01, "Hf": 0.05, "Zr": 0.6, "Al": 0.0}, "threshold_shift_V": -1.031, "largest_force_left_eV_per_angstrom": 0.094, "dopants": {"Al": {"effective_coordination_number": 4.31, "oxygen_bond_angstrom": 1.812, "share_of_its_oxygens_on_Si": 0.21, "share_of_its_oxygens_on_Hf": 0.71}, "Zr": {"effective_coordination_number": 5.36, "oxygen_bond_angstrom": 2.097, "share_of_its_oxygens_on_Si": 0.39, "share_of_its_oxygens_on_Hf": 0.78}}, "Si_O_Si_bridges": 42, "oxygens_on_one_Si": 12, "O_O_bonds": 0}, "structure_from_the_learned_potentials": {"cell_angstrom": [10.5, 10.5, 29.0], "elements": "O O Si O O O O Si O O O Si O O O Si O Si Si O O O O O O O Si O Si Si O O O Si O O Si O Si O Si O O O O Si O O Si O Si O O O O Si O O Si O O Si Si O O Si Si O Si Si O O O Hf O Hf O Hf Hf Hf Hf Hf O O O O O Hf O O O O O O O Hf O Hf O Hf O Hf O O Hf O Hf O Hf O O O Hf O O O O Hf O O O O O Hf O Hf Hf O O O Hf O Hf O O O O Hf O Hf O O O O O O O Zr Zr O Zr Al O O Al O O O O Al O O Al Zr O O", "tags": "0111011001111001111101001101100101010000011001100000110001111011000011011112221212222212111212112221222111221211112221221212112112111111222221211111111111111111111111", "positions_angstrom": [[8.967, 6.445, 8.406], [8.178, 6.508, 12.7], [1.687, 3.712, 12.234], [4.957, 6.84, 9.953], [9.405, 0.626, 8.292], [7.562, 3.986, 12.348], [9.34, 5.014, 10.68], [9.169, 3.607, 6.537], [5.308, 5.463, 5.578], [5.605, 2.539, 13.541], [5.956, 7.751, 12.335], [7.508, 7.77, 12.029], [3.604, 8.267, 11.823], [7.286, 8.563, 8.169], [1.901, 3.538, 7.818], [0.286, 9.716, 12.498], [8.127, 0.193, 10.26], [2.063, 4.354, 9.217], [9.555, 10.283, 9.671], [2.703, 9.683, 9.954], [4.008, 9.13, 7.658], [3.657, 4.693, 9.343], [6.119, 5.39, 8.01], [0.86, 5.498, 9.079], [3.8, 0.706, 11.76], [9.704, 4.994, 13.602], [3.455, 10.267, 8.654], [7.728, 1.386, 12.567], [3.026, 9.74, 11.542], [6.698, 5.622, 6.459], [3.082, 10.198, 5.496], [0.003, 10.352, 10.997], [2.336, 0.606, 7.83], [7.515, 0.037, 11.723], [7.866, 4.524, 6.112], [1.714, 5.305, 12.722], [9.377, 0.523, 6.665], [7.292, 7.122, 6.103], [1.704, 3.716, 6.216], [3.676, 7.601, 5.363], [1.979, 0.696, 6.235], [0.154, 8.111, 12.774], [2.288, 5.581, 15.173], [3.804, 6.419, 7.542], [4.608, 0.813, 9.176], [6.69, 2.637, 12.384], [5.974, 10.287, 11.31], [8.884, 2.026, 6.212], [8.414, 7.812, 9.08], [9.402, 3.874, 8.122], [4.685, 5.792, 8.734], [0.396, 0.261, 6.087], [1.784, 3.568, 10.611], [3.041, 3.218, 13.065], [2.661, 4.949, 5.653], [9.754, 5.168, 9.027], [0.123, 4.007, 5.854], [0.491, 2.79, 12.732], [5.617, 3.892, 16.468], [4.389, 5.747, 12.288], [7.713, 7.547, 10.465], [7.172, 8.71, 6.535], [8.773, 5.062, 12.234], [5.849, 2.398, 10.97], [8.358, 9.813, 6.166], [4.127, 9.036, 6.042], [3.829, 6.07, 5.96], [2.122, 2.226, 5.659], [4.708, 7.122, 11.54], [5.066, 1.004, 10.728], [5.762, 9.239, 5.869], [9.72, 8.739, 9.216], [6.377, 7.133, 18.698], [6.364, 6.749, 16.664], [10.234, 0.17, 13.69], [3.765, 9.384, 22.103], [0.264, 5.503, 23.582], [2.012, 1.547, 23.206], [3.053, 6.92, 16.519], [7.26, 4.14, 22.113], [5.339, 5.524, 19.571], [2.013, 6.8, 23.211], [9.003, 5.55, 21.631], [7.265, 7.948, 23.637], [9.001, 0.299, 21.619], [0.263, 7.946, 23.633], [1.906, 1.287, 14.784], [0.263, 4.137, 22.108], [1.573, 8.021, 17.7], [10.083, 0.414, 16.33], [8.378, 6.184, 17.386], [5.516, 8.27, 21.822], [4.714, 8.182, 17.042], [2.012, 5.549, 21.627], [8.302, 1.254, 18.45], [1.941, 7.336, 19.583], [7.26, 2.695, 23.635], [7.262, 9.386, 22.103], [9.009, 3.024, 21.819], [9.056, 5.096, 19.313], [9.012, 8.27, 21.819], [0.262, 9.385, 22.104], [7.257, 0.253, 23.577], [0.164, 1.136, 19.184], [10.039, 7.441, 17.335], [3.531, 9.482, 19.912], [9.008, 1.549, 23.205], [5.511, 3.023, 21.821], [2.063, 0.349, 19.346], [5.514, 5.552, 21.629], [2.161, 0.032, 17.363], [10.031, 8.573, 15.594], [10.151, 2.092, 17.456], [4.74, 6.305, 15.316], [3.764, 0.25, 23.576], [2.014, 3.02, 21.816], [0.263, 2.693, 23.628], [9.093, 10.237, 19.504], [5.51, 0.3, 21.617], [3.763, 7.944, 23.633], [7.207, 4.6, 19.928], [2.013, 8.27, 21.819], [4.007, 7.112, 19.708], [5.514, 6.799, 23.215], [4.602, 0.071, 15.116], [3.921, 1.725, 14.357], [5.511, 1.546, 23.206], [7.215, 9.456, 20.002], [3.843, 4.321, 20.022], [0.255, 0.252, 23.576], [5.377, 8.842, 19.196], [0.472, 9.237, 19.984], [2.064, 3.818, 19.064], [7.298, 0.319, 16.006], [10.396, 6.656, 19.228], [2.9, 2.043, 19.348], [7.26, 5.503, 23.593], [9.012, 6.8, 23.215], [3.76, 2.692, 23.635], [3.763, 4.136, 22.11], [2.01, 0.297, 21.623], [0.224, 4.093, 19.949], [3.763, 5.502, 23.585], [2.376, 5.746, 18.215], [9.808, 2.79, 15.342], [6.877, 4.719, 15.706], [1.893, 9.949, 12.633], [3.759, 5.008, 13.988], [8.996, 4.584, 15.725], [5.689, 10.345, 17.875], [1.335, 9.952, 15.732], [8.673, 9.686, 16.104], [4.336, 3.472, 15.508], [8.082, 9.224, 12.495], [5.741, 9.679, 16.142], [8.926, 9.051, 17.853], [1.312, 3.108, 17.406], [7.08, 8.403, 15.827], [2.089, 8.072, 15.11], [0.262, 1.818, 14.146], [5.18, 5.052, 17.548], [6.126, 2.639, 17.254], [6.852, 1.135, 17.513], [0.738, 6.617, 14.038], [9.101, 3.831, 17.67], [10.401, 6.015, 15.855]]}, "structure_after_r2SCAN": {"cell_angstrom": [10.5, 10.5, 29.0], "elements": "O O Si O O O O Si O O O Si O O O Si O Si Si O O O O O O O Si O Si Si O O O Si O O Si O Si O Si O O O O Si O O Si O Si O O O O Si O O Si O O Si Si O O Si Si O Si Si O O O Hf O Hf O Hf Hf Hf Hf Hf O O O O O Hf O O O O O O O Hf O Hf O Hf O Hf O O Hf O Hf O Hf O O O Hf O O O O Hf O O O O O Hf O Hf Hf O O O Hf O Hf O O O O Hf O Hf O O O O O O O Zr Zr O Zr Al O O Al O O O O Al O O Al Zr O O", "tags": "0111011001111001111101001101100101010000011001100000110001111011000011011112221212222212111212112221222111221211112221221212112112111111222221211111111111111111111111", "positions_angstrom": [[8.967, 6.445, 8.406], [8.226, 6.457, 12.67], [1.508, 3.565, 12.043], [4.997, 6.844, 9.924], [9.405, 0.626, 8.292], [7.411, 3.976, 12.268], [9.273, 4.956, 10.62], [9.169, 3.607, 6.537], [5.308, 5.463, 5.578], [5.434, 2.498, 13.453], [5.938, 7.569, 12.362], [7.483, 7.718, 12.058], [3.608, 8.133, 11.829], [7.286, 8.563, 8.169], [1.901, 3.538, 7.818], [0.358, 9.594, 12.272], [8.334, 0.18, 10.434], [2.052, 4.353, 9.193], [9.65, 10.267, 9.635], [2.793, 9.614, 9.963], [4.008, 9.13, 7.658], [3.633, 4.718, 9.357], [6.119, 5.39, 8.01], [0.86, 5.498, 9.079], [3.872, 0.581, 11.801], [9.624, 4.777, 13.457], [3.455, 10.267, 8.654], [7.623, 1.366, 12.632], [3.092, 9.614, 11.55], [6.698, 5.622, 6.459], [3.082, 10.198, 5.496], [0.284, 10.304, 10.791], [2.336, 0.606, 7.83], [7.534, -0.006, 11.796], [7.866, 4.524, 6.112], [1.569, 5.156, 12.504], [9.377, 0.523, 6.665], [7.292, 7.122, 6.103], [1.704, 3.716, 6.216], [3.676, 7.601, 5.363], [1.979, 0.696, 6.235], [0.14, 8.005, 12.463], [2.035, 5.392, 14.942], [3.804, 6.419, 7.542], [4.608, 0.813, 9.176], [6.581, 2.604, 12.367], [6.05, 10.215, 11.192], [8.884, 2.026, 6.212], [8.414, 7.812, 9.08], [9.402, 3.874, 8.122], [4.685, 5.792, 8.734], [0.396, 0.261, 6.087], [1.688, 3.414, 10.441], [2.858, 3.026, 12.821], [2.661, 4.949, 5.653], [9.754, 5.168, 9.027], [0.123, 4.007, 5.854], [0.286, 2.65, 12.477], [5.365, 3.657, 16.145], [4.322, 5.571, 12.126], [7.736, 7.606, 10.487], [7.172, 8.71, 6.535], [8.682, 4.972, 12.146], [5.836, 2.337, 10.918], [8.358, 9.813, 6.166], [4.127, 9.036, 6.042], [3.829, 6.07, 5.96], [2.122, 2.226, 5.659], [4.702, 6.987, 11.519], [5.096, 0.93, 10.708], [5.762, 9.239, 5.869], [9.726, 8.728, 9.155], [6.103, 6.862, 18.416], [6.126, 6.508, 16.384], [10.163, 0.022, 13.397], [3.443, 9.088, 21.754], [-0.059, 5.207, 23.234], [1.69, 1.252, 22.857], [2.8, 6.663, 16.323], [6.938, 3.844, 21.764], [5.036, 5.238, 19.24], [1.691, 6.504, 22.862], [8.681, 5.254, 21.282], [6.943, 7.652, 23.288], [8.679, 0.004, 21.27], [-0.059, 7.65, 23.284], [1.692, 1.201, 14.568], [-0.06, 3.841, 21.759], [1.324, 7.738, 17.471], [9.814, 0.16, 15.99], [8.123, 5.956, 17.09], [5.194, 7.974, 21.473], [4.474, 7.94, 16.763], [1.69, 5.253, 21.278], [8.004, 1.0, 18.128], [1.642, 7.025, 19.335], [6.938, 2.399, 23.286], [6.94, 9.09, 21.754], [8.687, 2.728, 21.47], [8.747, 4.831, 18.999], [8.69, 7.974, 21.47], [-0.061, 9.089, 21.755], [6.935, -0.043, 23.228], [-0.134, 0.839, 18.846], [9.804, 7.222, 17.087], [3.223, 9.192, 19.582], [8.686, 1.253, 22.856], [5.189, 2.727, 21.472], [1.756, 0.045, 19.002], [5.192, 5.256, 21.28], [1.885, -0.259, 17.018], [9.807, 8.301, 15.247], [9.828, 1.825, 17.145], [4.492, 6.083, 15.062], [3.442, -0.046, 23.227], [1.692, 2.724, 21.467], [-0.059, 2.397, 23.279], [8.779, 9.974, 19.171], [5.188, 0.004, 21.268], [3.441, 7.649, 23.284], [6.898, 4.311, 19.595], [1.691, 7.974, 21.47], [3.705, 6.831, 19.343], [5.192, 6.503, 22.866], [4.355, -0.162, 14.798], [3.691, 1.522, 14.09], [5.188, 1.25, 22.857], [6.915, 9.176, 19.658], [3.542, 4.028, 19.682], [-0.068, -0.043, 23.226], [5.076, 8.58, 18.856], [0.142, 8.941, 19.647], [1.754, 3.509, 18.748], [7.043, 0.055, 15.676], [10.102, 6.375, 18.948], [2.593, 1.732, 19.023], [6.937, 5.207, 23.244], [8.689, 6.504, 22.866], [3.437, 2.396, 23.286], [3.441, 3.841, 21.761], [1.688, 0.002, 21.274], [-0.102, 3.793, 19.612], [3.44, 5.206, 23.236], [2.064, 5.435, 17.927], [9.52, 2.572, 15.067], [6.629, 4.497, 15.408], [1.939, 9.816, 12.634], [3.533, 4.816, 13.766], [8.76, 4.389, 15.48], [5.417, 10.091, 17.541], [1.09, 9.773, 15.358], [8.418, 9.414, 15.748], [4.019, 3.28, 15.275], [7.96, 9.165, 12.62], [5.49, 9.423, 15.809], [8.65, 8.815, 17.497], [0.994, 2.83, 17.096], [6.825, 8.144, 15.495], [1.868, 7.86, 14.897], [0.06, 1.697, 13.899], [4.925, 4.801, 17.237], [5.869, 2.379, 16.884], [6.571, 0.874, 17.171], [0.537, 6.493, 13.871], [8.793, 3.573, 17.37], [10.189, 5.804, 15.661]]}, "run_times": ["melt and quench of 2 cells with the learned potential PET-MAD, 64 runs (166 atoms): 2,160 to 4,729 s each on 4 vCPUs (Intel Xeon).", "r²SCAN relaxation, 128 runs (166 atoms): 83 to 837 s each on 16 vCPUs (AMD EPYC, Intel Xeon).", "HSE06 single point, 4 runs (166 atoms): 379 to 714 s each on 16 vCPUs (AMD EPYC, Intel Xeon)."]}